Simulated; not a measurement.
{"formula": "MgTiTeO6", "space_group": "P-31c", "property": "large polarons", "method": {"name": "r²SCAN, by Fröhlich's model and Feynman's solution of it, from the band masses, the Born charges and the vibrations at Γ", "program": "dft", "known_error": "In our tests on six simple semiconductors and halides, the electrons' coupling lay within 20% of the value that follows from measurements in five (listed by Devreese, arXiv:cond-mat/0004497) and was half of it in CuCl (whose measured phonon we took from memory), and holes, edges of d or f bands and compounds of Pb, Bi or Po weren't tested."}, "notes": ["Spin–orbit coupling is left out. Where an edge is made of the levels of Te, other than s levels, it can change that carrier's mass severalfold, and the other values change with the mass.", "Masses are in electron masses, at the polar phonons' energy from each band edge, and α is the Fröhlich coupling. The model leaves out short-range forces, which can trap a carrier whatever its α.", "Here k is in the reciprocal vectors of the cell that is given.", "The remaining notes are on the crystal's structure and ground state.", "In a wide-gap oxide of Ti, V, Nb, Ta, Mo or W, the gap in r²SCAN is typically 0 to 15% below the measured edge of absorption, by our tests."], "caution": "The crystal's structure or ground state is in some doubt; see the notes after the results.", "structure": {"cell": {"a": 5.071, "c": 9.041}, "sites": [["Mg", "2b", 0, 0, 0], ["Ti", "2c", "1/3", "2/3", 0.25], ["Te", "2d", "2/3", "1/3", 0.25], ["O", "12i", 0.0061, 0.3578, 0.6343]], "relaxed_in": "r²SCAN", "starting_structure": "a calculated one from the Alexandria database"}, "values": {"electron_frohlich_coupling": 2.8, "electron_polaron_binding_meV": 216, "electron_polaron_mass_m_e": 2.3, "hole_frohlich_coupling": null, "hole_polaron_binding_meV": null, "hole_polaron_mass_m_e": null, "mean_longitudinal_polar_phonon_meV": 76}, "ground_state": {"method": "r²SCAN", "program": "dft", "energy_above_hull_meV_per_atom": 54, "magnetic_order": "none"}, "notes_on_the_results": {"notes": ["ε∞ is 4.20 and ε₀ is 16.2, and 1/ε∞ − 1/ε₀, as a mean over directions, is 0.178. The longitudinal polar modes that screen most lie between 47 and 94 meV.", "Electrons, at Γ: the conductivity mass is 1.2, and α uses ⟨√m⟩² = 1.2. Summed over the polar modes, α is 2.80, and with a mean phonon of 74 meV the length √(ħ/2mω) is 6.4 Å. The polaron is bound by 216 meV, and its mass is 2.3. By direction and band, the masses run from about 0.84 to 3.9 or more, so one mass stands for them only roughly.", "Holes, at a point near k = (0.27, 0, 0): the conductivity mass is 5.5, and α uses ⟨√m⟩² = 7.4. Summed over the polar modes, α is 6.50, and with a mean phonon of 77 meV the length √(ħ/2mω) is 2.6 Å. The polaron is bound by 569 meV, and its mass is 61. By direction and band, the masses run from about 3.0 to 22 or more, so one mass stands for them only roughly. The polaron's binding and mass are unsure, since so strongly coupled a carrier may well trap itself and hop, which a large polaron's model doesn't describe. Many carriers would lie further from the edge than the band was followed, so the conductivity mass and the polaron's mass are rough. None of these numbers for the holes counts as a value, since in some directions their band turns back short of the energy at which its mass is fitted, so that the fitted masses jump from one direction to the next, and since in r²SCAN another valley at a point near k = (0.46, −0.23, 0.39), or a flat stretch of the band, lies within 0.05 eV of their edge, and the model leaves that out.", "Each band within 0.12 eV of an edge is calculated out to 0.4 Å⁻¹ from it, and interpolated smoothly between the calculated directions. The conductivity mass is from the carriers' mean squared speed in those bands, by Boltzmann's weights. Their kT is set to two fifths of the phonons' energy, so that a parabolic band's current would be carried at that energy.", "For the coupling and the range of masses, a band is taken as a parabola in each direction, which understates α and the polaron's mass where it flattens further out. Where it doesn't reach the phonons' energy, the parabola is fitted where it comes nearest to that, and is rough. In the coupling, a split-off band counts by its Boltzmann factor at 300 K, or is left out if it's over 0.04 eV away and flat in some direction. A polaron's mass is the conductivity mass times the factor that Feynman's whole solution gives for the ellipsoid that best fits its band.", "The remaining notes are on the crystal's structure and ground state.", "The crystal lies 54 meV per atom above another structure of this formula, one from our own calculations in space group P4_2nm."]}, "run_times": {"this_property": ["r²SCAN DFPT Γ-point phonons, permittivity and Born charges with their ground state (18 atoms, 48 k-points, further k-points of its own for the field's response): 38 s on 16 vCPUs (Intel Xeon).", "r²SCAN single point with band energies, 3 runs (18 atoms, 48 k-points): from 9 s (bands at 21 k-points) to 24 s (bands at 56 k-points) on 4 vCPUs (Intel Xeon), summing to 45 s.", "r²SCAN single point with band energies (18 atoms, 48 k-points, bands at 203 k-points): 15 s on 16 vCPUs (Intel Xeon).", "Together these used 17 vCPU-minutes."]}}